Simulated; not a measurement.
{"formula": "C11H12CuMoN2O9P2", "space_group": "P-1", "property": "refractive index and optical absorption", "method": {"name": "r²SCAN+rVV10 by independent particles, moved to HSE06's gap, without excitons, local fields, phonons or spin–orbit coupling", "program": "dft", "known_error": "We have no test on magnets, and in our tests on 54 other crystals with direct gaps over 1.2 eV, it missed the refractive index measured below the gap by 3% on average."}, "notes": ["In a magnet one shift for all transitions is crude, and those within an ion's own shell, which colour many such crystals, are missing. Local fields would lower the index and the absorption most for light polarised perpendicular to its chains.", "The onsets share the error of HSE06's gap. In our tests on nine magnetic oxides of copper, HSE06's gap was always wider than the measured one, by 1.4 eV on average.", "Coordinates of k are in the reciprocal axes of the conventional cell.", "The remaining notes are on the crystal's structure and ground state.", "r²SCAN binds monovalent Cu in oxides too weakly against divalent Cu and the metal, by about 0.1 eV for each Cu atom in our test against measurement. So it makes Cu₂O unstable against CuO and Cu, though the real one is stable.", "Without a U, the gap in r²SCAN+rVV10 of a compound with moments on an open d shell can be several times too narrow.", "r²SCAN+rVV10 can choose the wrong magnetic order, or give one to a crystal that really has none."], "caution": "The crystal's structure or ground state is in some doubt; see the notes after the results.", "values": {"refractive_index_at_long_wavelengths": 1.83, "electronic_permittivity": 3.34, "refractive_index_at_589_nm": 1.88, "refractive_index_at_589_nm_by_polarisation": {"at 28° from a": 1.71, "at 17° from c": 1.91, "at 27° from b": 2.0}, "birefringence_at_long_wavelengths": 0.261, "birefringence_at_589_nm": 0.293, "abbe_number": 23, "onset_of_direct_absorption_at_1_per_μm_eV": 4.03, "onset_above_band_gap_eV": 0.34, "onset_of_direct_absorption_at_10_per_μm_eV": 4.38, "direct_absorption_at_589_nm_per_μm": 0, "efficiency_of_an_ideal_solar_cell_0.5_μm_thick_by_direct_absorption_percent": 0.1}, "structure": {"cell": {"a": 8, "b": 8.622, "c": 11.779, "alpha": 82.06, "beta": 76.99, "gamma": 75.06}, "sites": [["N", "2i", 0.1912, 0.3511, 0.4697], ["N", "2i", 0.3039, 0.5926, 0.3505], ["H", "2i", 0.0423, 0.3693, 0.0047], ["H", "2i", 0.0661, 0.0767, 0.6809], ["H", "2i", 0.116, 0.1444, 0.4612], ["H", "2i", 0.1194, 0.2639, 0.803], ["H", "2i", 0.1426, 0.887, 0.0798], ["H", "2i", 0.1753, 0.6941, 0.0869], ["H", "2i", 0.2152, 0.1988, 0.9683], ["H", "2i", 0.2157, 0.5113, 0.7088], ["H", "2i", 0.2978, 0.7128, 0.6115], ["H", "2i", 0.3808, 0.7028, 0.1875], ["H", "2i", 0.4077, 0.932, 0.482], ["H", "2i", 0.4495, 0.9292, 0.2643], ["Cu", "2i", 0.2382, 0.4095, 0.2996], ["Mo", "2i", 0.3281, 0.7715, 0.8629], ["C", "2i", 0.1116, 0.1831, 0.6407], ["C", "2i", 0.1378, 0.2192, 0.5206], ["C", "2i", 0.1395, 0.2895, 0.7091], ["C", "2i", 0.1581, 0.2884, 0.0321], ["C", "2i", 0.1938, 0.4273, 0.6564], ["C", "2i", 0.2203, 0.4544, 0.5351], ["C", "2i", 0.2817, 0.5922, 0.4677], ["C", "2i", 0.3172, 0.7138, 0.5176], ["C", "2i", 0.3635, 0.7102, 0.2805], ["C", "2i", 0.3787, 0.8365, 0.4444], ["C", "2i", 0.4025, 0.8356, 0.3243], ["P", "2i", 0.085, 0.1824, 0.1716], ["P", "2i", 0.3132, 0.405, 0.0321], ["O", "2i", 0.1231, 0.7589, 0.804], ["O", "2i", 0.1416, 0.0044, 0.1636], ["O", "2i", 0.1458, 0.2369, 0.2698], ["O", "2i", 0.148, 0.7928, 0.0349], ["O", "2i", 0.2496, 0.503, 0.1397], ["O", "2i", 0.2925, 0.9745, 0.8582], ["O", "2i", 0.3241, 0.5176, 0.921], ["O", "2i", 0.4796, 0.7218, 0.7363], ["O", "2i", 0.4893, 0.2794, 0.0373]], "relaxed_in": "r²SCAN+rVV10", "starting_structure": "a measured one from the Crystallography Open Database"}, "ground_state": {"method": "r²SCAN+rVV10", "program": "dft", "energy_above_hull_meV_per_atom": 182, "magnetic_order": "ferromagnetic", "kind_of_order_is_decided_in_this_method": false}, "notes_on_the_results": {"notes": ["Every transition is moved up by 1.47 eV, which makes the least direct gap 3.72 eV, as in HSE06. The band gap in HSE06 is 3.69 eV, and without a phonon or the flip of a spin nothing is absorbed between the two.", "The transition across r²SCAN+rVV10's least direct gap, at the zone-boundary point k = (0.5, 0.5, 0.5), is forbidden or nearly so: its Kane energy 2|p|²/m is under 0.01 eV. The first transition at that point whose mean Kane energy is 1 eV or more lies 1.21 eV higher.", "Direct absorption that is under 1 per μm, but can still matter in a thick piece, begins at the least direct gap of 3.72 eV.", "Some polarisation reaches 1 per μm at 4.01 eV, and at 4.33 eV all of them do, a spread of 0.32 eV. The first polarisation lies at 27° from b and the last at 21° from c, 56° apart. In between, the strongest absorption falls back to 2.0 per μm, at 4.23 eV.", "Up to 11 eV, the mean ε₂, smoothed by 0.1 eV, has peaks of 3.9 at 4.9 eV and 3.3 at 6.7 eV.", "The remaining notes are on the crystal's structure and ground state.", "The magnetic order is undecided, since the lowest states are too close to rank with confidence."]}, "run_times": {"this_property": ["HSE06 single point with band energies (76 atoms, 12 k-points, bands at 6 k-points, spin-polarised): 84 s on 32 vCPUs (AMD EPYC).", "r²SCAN+rVV10 single point with independent-particle optics (76 atoms, 60 k-points, 358 bands, k·p interpolation between the k-points, spin-polarised): 4.3 min on 16 vCPUs (AMD EPYC).", "r²SCAN+rVV10 single point with independent-particle optics (76 atoms, 60 k-points, 1 k-point for the optics, 108 empty bands, spin-polarised): 4.2 min on 16 vCPUs (AMD EPYC).", "Together these used 3.0 vCPU-hours."]}}